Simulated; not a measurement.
{"series": "The step along [010] on Mo(100)", "what_changes": "the terraces' width", "about": "These values are gathered from the members' own records, and the series may have further members that aren't given here. A pair of members is compared in the methods that have both. The methods disagree on it if two put it in opposite orders, each by more than any stated margin, and it's otherwise too close to tell if one is within that margin. Signs are counted likewise. A percentage is null where the mean size is within the margin. Agreement between methods doesn't show that they're right.", "quantities": [{"quantity": "the step's energy, in meV/Å", "methods_and_checks": ["Single points in VASP on PBEsol's structures, each stretched to the method's own bulk lattice, at 0 K and with no reconstruction. The slabs are about 18 Å thick, with 0.3 eV of smearing. The method missed our check against 13 measured step energies: r²SCAN+rVV10 was within 20% on Cu, Ag, Pt and Pb, but far off on TiN(111) and Nb(110). Its dipoles were 28% and 76% under two measured ones."], "members": [{"member": "4.7 Å, on (301)", "note": "A numerical check moves PBEsol's 77 meV by 17 meV, so the values may be off by about as much.", "r²SCAN+rVV10": 19.2, "PBEsol": 24.5, "RPBE": 17.5, "LDA": 26.1}, {"member": "7.8 Å, on (501)", "note": "A numerical check moves PBEsol's 39 meV by 5 meV, so the values may be off by about as much.", "r²SCAN+rVV10": 4.6, "PBEsol": 12.6, "RPBE": 3.8, "LDA": 15.0}, {"member": "10.9 Å, on (701)", "note": "A numerical check moves PBEsol's 44 meV by 14 meV, so the values may be off by about as much. The thinner slab moves PBEsol's dipole of 0.021 debye by 0.007, so the dipoles are only rough.", "r²SCAN+rVV10": 5.0, "PBEsol": 14.2, "RPBE": 5.5, "LDA": 16.5}, {"member": "14.1 Å, on (901)", "note": "A numerical check moves PBEsol's 22 meV by 39 meV, so the values may be off by about as much. The thinner slab moves PBEsol's dipole of 0.020 debye by 0.017, so the dipoles are only rough.", "r²SCAN+rVV10": -1.8, "PBEsol": 7.2, "RPBE": -1.9, "LDA": 9.3}], "agreement": {"margin": 3.0, "all methods": {"on_each_member's_sign": {"agree": 3, "disagree": 0, "too_close_to_tell": 1}, "on_each_pair's_order": {"agree": 5, "disagree": 0, "too_close_to_tell": 1}}, "PBEsol against r²SCAN+rVV10": {"on_each_member's_sign": {"agree": 3, "disagree": 0, "too_close_to_tell": 1}, "on_each_pair's_order": {"agree": 5, "disagree": 0, "too_close_to_tell": 1}, "mean_difference": 7.88, "mean_absolute_difference_as_percent_of_the_mean_size": 102.9, "mean_absolute_difference_in_changes_between_members_as_percent_of_their_mean_size": 20.0}, "RPBE against r²SCAN+rVV10": {"on_each_member's_sign": {"agree": 3, "disagree": 0, "too_close_to_tell": 1}, "on_each_pair's_order": {"agree": 5, "disagree": 0, "too_close_to_tell": 1}, "mean_difference": -0.525, "mean_absolute_difference_as_percent_of_the_mean_size": 10.1, "mean_absolute_difference_in_changes_between_members_as_percent_of_their_mean_size": 11.5}, "LDA against r²SCAN+rVV10": {"on_each_member's_sign": {"agree": 3, "disagree": 0, "too_close_to_tell": 1}, "on_each_pair's_order": {"agree": 5, "disagree": 0, "too_close_to_tell": 1}, "mean_difference": 9.98, "mean_absolute_difference_as_percent_of_the_mean_size": 130.4, "mean_absolute_difference_in_changes_between_members_as_percent_of_their_mean_size": 22.9}}}, {"quantity": "the step's dipole, in debye for each period", "methods_and_checks": ["Single points in VASP on PBEsol's structures, each stretched to the method's own bulk lattice, at 0 K and with no reconstruction. The slabs are about 18 Å thick, with 0.3 eV of smearing. The method missed our check against 13 measured step energies: r²SCAN+rVV10 was within 20% on Cu, Ag, Pt and Pb, but far off on TiN(111) and Nb(110). Its dipoles were 28% and 76% under two measured ones."], "members": [{"member": "4.7 Å, on (301)", "note": "A numerical check moves PBEsol's 77 meV by 17 meV, so the values may be off by about as much.", "r²SCAN+rVV10": -0.017, "PBEsol": 0.007, "RPBE": -0.015, "LDA": 0.015}, {"member": "7.8 Å, on (501)", "note": "A numerical check moves PBEsol's 39 meV by 5 meV, so the values may be off by about as much.", "r²SCAN+rVV10": 0.012, "PBEsol": 0.03, "RPBE": 0.01, "LDA": 0.036}, {"member": "10.9 Å, on (701)", "note": "A numerical check moves PBEsol's 44 meV by 14 meV, so the values may be off by about as much. The thinner slab moves PBEsol's dipole of 0.021 debye by 0.007, so the dipoles are only rough.", "r²SCAN+rVV10": 0.005, "PBEsol": 0.021, "RPBE": 0.002, "LDA": 0.026}, {"member": "14.1 Å, on (901)", "note": "A numerical check moves PBEsol's 22 meV by 39 meV, so the values may be off by about as much. The thinner slab moves PBEsol's dipole of 0.020 debye by 0.017, so the dipoles are only rough.", "r²SCAN+rVV10": 0.002, "PBEsol": 0.02, "RPBE": 0.0, "LDA": 0.027}], "agreement": {"margin": 0.02, "all methods": {"on_each_member's_sign": {"agree": 0, "disagree": 0, "too_close_to_tell": 4}, "on_each_pair's_order": {"agree": 1, "disagree": 0, "too_close_to_tell": 5}}, "PBEsol against r²SCAN+rVV10": {"on_each_member's_sign": {"agree": 0, "disagree": 0, "too_close_to_tell": 4}, "on_each_pair's_order": {"agree": 1, "disagree": 0, "too_close_to_tell": 5}, "mean_difference": 0.019, "mean_absolute_difference_as_percent_of_the_mean_size": null, "mean_absolute_difference_in_changes_between_members_as_percent_of_their_mean_size": null}, "RPBE against r²SCAN+rVV10": {"on_each_member's_sign": {"agree": 0, "disagree": 0, "too_close_to_tell": 4}, "on_each_pair's_order": {"agree": 1, "disagree": 0, "too_close_to_tell": 5}, "mean_difference": -0.00125, "mean_absolute_difference_as_percent_of_the_mean_size": null, "mean_absolute_difference_in_changes_between_members_as_percent_of_their_mean_size": null}, "LDA against r²SCAN+rVV10": {"on_each_member's_sign": {"agree": 0, "disagree": 0, "too_close_to_tell": 4}, "on_each_pair's_order": {"agree": 1, "disagree": 0, "too_close_to_tell": 5}, "mean_difference": 0.0255, "mean_absolute_difference_as_percent_of_the_mean_size": null, "mean_absolute_difference_in_changes_between_members_as_percent_of_their_mean_size": null}}}]}